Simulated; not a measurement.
{"formula": "Li2AgIrF8", "space_group": "Cmmm", "property": "relaxed structure and formation energy", "method": {"name": "r²SCAN", "program": "Our DFT code, and our DFT code for spin–orbit coupling, in r²SCAN's locally collinear form", "known_error": "On oxides and halides in our tests, it missed measured formation enthalpies by 0.07 eV per atom and volumes by 1% on average. Its competing phases and elements may have used any of our builds. Put on one zero, their energies agreed within 0.13 meV per atom in nine of ten, but about one magnetic run in fifty ended in another state."}, "notes": ["A learned potential took the relaxation's first steps, and DFT finished it. No distortion of lower symmetry was looked for, except any that an order of spins or orbitals brings, so the crystal may be unstable against one.", "The values with spin–orbit coupling rest on a further run, with no atom moved and the spins started along c. All the others leave it out. In our tests on six compounds, our DFT code and VASP differed by 0.01 eV per atom on average in the coupling's effect on the formation energy.", "The hull is built from a list of measured and predicted phases of these elements, in the same method. Most of those were relaxed by a learned potential and then loosely by DFT, which in a few left the potential's cell as it was.", "In our tests the cohesive energies of 22 transition metals missed by 0.4 eV per atom on average, and a compound carries its elements' errors in proportion.", "A label such as F1 counts that element's sites, in the structure's order.", "The formation energy is relative to bcc Li, fcc Ag, fcc Ir and F₂ molecules.", "Our list of phases has no other structure of this formula, so none was compared.", "Its gap is called direct or indirect in the zone of the magnetic cell, which is twice as large as the crystal's primitive cell and folds its bands.", "The magnetic orders were compared without spin–orbit coupling, which is strong on Ir, and can change which is lowest.", "r²SCAN can choose the wrong magnetic order, or give one to a crystal that really has none."], "caution": "Some of these results are doubtful; see the notes after them.", "values": {"formation_energy_eV_per_atom": -2.105, "energy_above_hull_meV_per_atom": 26, "cohesive_energy_eV_per_atom": 3.79, "band_gap_eV": 0.38, "gap_is_direct": false, "least_direct_gap_eV": 0.46, "density_g_per_cm3": 5.33, "volume_Å3_per_atom": 12.09, "magnetic_order": "antiferromagnetic", "kind_of_order_is_decided_in_this_method": true, "net_moment_μB_per_formula_unit": 0.0, "formation_energy_with_spin_orbit_eV_per_atom": -2.125, "band_gap_with_spin_orbit_eV": 0.48, "dimensions_of_bonding": 3, "is_polar": false, "nearest_neighbours_Å": {"Ir–F": 1.91, "Li–F": 1.96, "Ag–F": 2.04}, "neighbours": {"Li": "6 F (2 at 1.96, 2 at 1.99 and 2 at 2.33 Å) [LiF₆ octahedron, uneven bonds, angles 72 to 105°]", "Ag": "6 F (2 at 2.04 and 4 at 2.35 Å, the nearest two 180° apart)", "Ir": "6 F (2 at 1.91 and 4 at 1.95 Å) [IrF₆ octahedron, angles 84 to 96°]", "F1": "2 Li at 1.96 Å and 1 Ag at 2.04 Å", "F2": "1 Ir at 1.91 Å and 2 Li at 2.33 Å", "F3": "1 Ir at 1.95 Å, 1 Li at 1.99 Å and 1 Ag at 2.35 Å"}, "shortest_distances_of_other_pairs_Å": {"Li–Li": 3.05, "Ag–Ir": 3.41, "Li–Ag": 3.58, "Li–Ir": 3.75}, "lowest_mixture_of_other_formulas": [{"formula": "Li2IrF6", "space_group": "P4_2/mnm", "share_of_atoms": 0.75, "formation_energy_eV_per_atom": -2.399, "structure_is_by_analogy": true}, {"formula": "AgF2", "space_group": "Pbca", "share_of_atoms": 0.25, "formation_energy_eV_per_atom": -1.328, "structure_is_from": "the Materials Project"}], "energy_above_that_mixture_meV_per_atom": 26}, "structure": {"cell": {"a": 6.483, "b": 6.563, "c": 6.818}, "sites": [["Li", "4k", 0, 0, 0.2238], ["Ag", "2b", 0.5, 0, 0], ["Ir", "2c", 0.5, 0, 0.5], ["F", "4i", 0, 0.1885, 0], ["F", "4j", 0, 0.2084, 0.5], ["F", "8o", 0.2995, 0, 0.2878]], "relaxed_in": "r²SCAN", "before_relaxation": {"source": "a calculated one from the Alexandria database", "space_group": "Cmmm", "cell": {"a": 6.631, "b": 6.725, "c": 6.994}, "sites": [["Li", "4k", 0, 0, 0.2181], ["Ag", "2b", 0.5, 0, 0], ["Ir", "2c", 0.5, 0, 0.5], ["F", "4i", 0, 0.1876, 0], ["F", "4j", 0, 0.2123, 0.5], ["F", "8o", 0.3008, 0, 0.2931]]}}, "notes_on_the_results": {"notes": ["Through its 6 F, Li shares edges with 2 Li, and corners with 4 Ag and 4 Ir. Through its 6 F, Ag shares edges with 2 Ir, and corners with 8 Li. Through its 6 F, Ir shares edges with 2 Ag, and corners with 8 Li.", "Without a U, the gap in r²SCAN of a compound with moments on an open d shell can be several times too narrow.", "The two runs' gaps are 0.49 eV with the coupling and 0.39 eV without it, and the gap that is given adds that change to the ground state's own.", "With spin–orbit coupling, Ir's spin density can point many ways within each atom, and r²SCAN has no unique form for that. The run with it takes the locally collinear form, which follows the spin's direction at each point. The gap and Ir's spin can depend strongly on that choice, and on the code. The projected form, which is our DFT code's default and takes only the spin along one axis, tends to give narrower gaps, and the multicollinear form wider ones. None is known to be the most accurate. We haven't tested this form's energies or densities of states against another code."]}, "run_times": {"relaxation_and_ground_state": ["The learned potential PET-MAD, first guess at the structure, which DFT may not use (12 atoms): 18 s on 4 vCPUs (AMD EPYC).", "Our DFT code, r²SCAN single point, 10 runs (12 atoms): from 9 s (144 k-points, light settings) to 24 s (256 k-points, spin-polarised) on 4 vCPUs (Intel Xeon), summing to 2.5 min.", "Our DFT code, r²SCAN single point, 11 runs (spin-polarised): from 6 s (24 atoms, 75 k-points, light settings) to 37 s (24 atoms, 320 k-points) on 16 vCPUs, summing to 2.5 min.", "Our DFT code, r²SCAN relaxation (12 atoms, 144 k-points, spin-polarised, 6 steps): 15 s on 16 vCPUs (Intel Xeon).", "Our DFT code, r²SCAN single point with band energies, 2 runs (24 atoms, 320 k-points, spin-polarised): 39 s (bands at 45 k-points) and 51 s (bands at 161 k-points) on 16 vCPUs (Intel Xeon).", "Our DFT code, r²SCAN single point with band energies (24 atoms, 54 k-points, bands at 13 k-points, spin-polarised): 47 s on 16 vCPUs (Intel Xeon).", "Our DFT code, r²SCAN+SOC single point with band energies (24 atoms, 54 k-points, bands at 13 k-points, with a search for the band edges over many further k-points): 60 s on 16 vCPUs (Intel Xeon).", "Together these used 1.8 vCPU-hours."]}}